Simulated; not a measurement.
{"formula": "MnZr5N6", "space_group": "C2/m", "property": "altermagnetism and spin splitting", "method": {"name": "r²SCAN", "program": "dft", "known_error": "Its classing of a given order agreed with a second analysis for all 137 antiferromagnets in our tests, so it is as sure as the calculated order and structure."}, "notes": ["The remaining notes are on the crystal's structure and ground state.", "r²SCAN can give a metal moments that are too large, or that the real one lacks, and can choose the wrong order."], "structure": {"cell": {"a": 5.591, "b": 9.693, "c": 5.587, "beta": 109.53}, "sites": [["Mn", "2a", 0, 0, 0], ["Zr", "2d", 0, 0.5, 0.5], ["Zr", "4g", 0, 0.3342, 0], ["Zr", "4h", 0, 0.1617, 0.5], ["N", "4i", 0.2513, 0, 0.7523], ["N", "8j", 0.2477, 0.332, 0.746]], "relaxed_in": "r²SCAN", "starting_structure": "a calculated one from the Alexandria database"}, "values": {"is_altermagnet": false, "largest_spin_moment_within_a_sphere_μB": 4.03}, "ground_state": {"method": "r²SCAN", "program": "dft", "energy_above_hull_meV_per_atom": 18, "magnetic_order": "antiferromagnetic"}, "notes_on_the_results": {"notes": ["In the calculated order, spins are opposed in 5/8 of the Mn–Mn pairs at 5.59 Å and in half at 6.45 Å. The real crystal's pattern can be another.", "It isn't an altermagnet, since a translation takes one spin's atoms to the other's, which makes the two spins' bands the same at every k-point. None of the orders that were searched is one."]}}